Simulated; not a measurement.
{"material": "amorphous Hf₉₀Ge₅Te₅ oxide", "nominal_atomic_percent": {"Ge": 1.67, "Hf": 30.0, "O": 66.67, "Te": 1.67}, "how_its_cells_were_made": "The learned potential PET-MAD-S 1.6 cooled 6 melts of about 100 atoms (starting temperature 4100 to 4500 K) at 90 to 99 K/ps, with its pressure corrected to DFT's, to 45% of their starting temperature, and then to 300 K in a few ps. VASP, in r²SCAN+rVV10 without spin, then relaxed each glass's atoms and volume at 0 K. Springs kept the hot anions from pairing. So fast a quench leaves more disorder than a real glass has, and the composition may really crystallise or unmix.", "cell": "Number 3 of 6. One cell's values scatter about the glass's.", "atoms_in_the_cell": {"Ge": 2, "Hf": 30, "O": 66, "Te": 1}, "structure": {"method": "A learned potential's quench, last relaxed in r²SCAN+rVV10 by our DFT code.", "cubic_cell_side_angstrom": 10.953, "positions_angstrom": {"Ge": [[3.51, 4.74, 3.19], [10.54, 8.61, 4.42]], "Hf": [[7.3, 8.62, 5.76], [5.44, 2.46, 3.61], [7.18, 8.96, 0.43], [2.55, 5.9, 7.28], [1.89, 8.18, 10.29], [4.57, 6.22, 10.27], [2.43, 3.21, 9.07], [5.25, 3.28, 0.31], [2.16, 10.79, 4.07], [2.78, 2.64, 5.78], [8.03, 1.48, 6.0], [6.52, 6.04, 2.59], [8.38, 4.31, 4.61], [4.75, 0.18, 6.08], [5.64, 3.44, 7.67], [10.43, 1.74, 3.6], [7.91, 1.38, 0.76], [4.51, 7.73, 4.58], [0.52, 5.31, 4.65], [10.01, 8.89, 9.1], [0.22, 0.78, 6.74], [4.21, 0.39, 9.77], [10.45, 5.82, 7.8], [7.34, 6.6, 8.66], [10.94, 3.69, 1.15], [7.17, 10.94, 8.73], [10.64, 9.86, 1.21], [3.56, 9.01, 1.63], [9.63, 6.99, 1.96], [8.78, 2.91, 9.06]], "O": [[7.65, 7.3, 1.48], [9.56, 2.1, 1.7], [6.52, 7.37, 4.23], [1.88, 4.43, 5.73], [2.8, 10.87, 6.09], [3.61, 4.16, 7.59], [3.74, 4.41, 10.34], [5.86, 5.2, 8.72], [7.55, 10.48, 6.72], [4.89, 2.41, 9.32], [1.28, 2.4, 2.34], [5.41, 9.37, 5.35], [10.62, 5.6, 1.05], [3.79, 1.27, 4.26], [6.27, 1.97, 1.84], [3.32, 9.69, 10.56], [0.49, 9.81, 10.25], [8.67, 4.91, 8.57], [1.13, 4.75, 8.5], [6.21, 10.92, 10.57], [5.79, 5.25, 0.81], [1.86, 5.13, 3.06], [6.62, 7.39, 7.05], [9.77, 5.05, 5.93], [5.52, 8.96, 1.61], [7.11, 1.91, 7.92], [0.06, 7.03, 3.72], [4.46, 6.26, 3.1], [4.2, 3.52, 2.14], [3.88, 1.59, 0.58], [3.35, 7.25, 0.57], [8.65, 0.93, 9.82], [6.3, 1.12, 4.92], [8.5, 2.38, 4.21], [3.2, 8.92, 3.66], [7.96, 9.21, 9.38], [7.23, 3.01, 10.55], [0.82, 6.59, 6.44], [8.45, 10.44, 1.19], [10.43, 3.87, 3.61], [9.57, 8.28, 0.27], [0.8, 9.62, 5.07], [4.11, 3.85, 4.61], [1.58, 2.23, 7.37], [1.15, 1.58, 4.89], [2.87, 10.89, 2.13], [9.77, 8.91, 2.83], [10.12, 3.28, 10.37], [6.24, 7.47, 10.11], [9.18, 8.33, 5.43], [2.44, 1.18, 9.44], [0.34, 0.05, 2.79], [1.63, 3.14, 0.04], [9.76, 0.59, 5.24], [6.55, 4.24, 3.55], [9.67, 2.06, 7.35], [5.15, 10.73, 8.07], [1.31, 8.57, 1.32], [3.75, 6.76, 6.0], [8.53, 5.76, 3.18], [4.54, 2.1, 6.66], [7.15, 3.63, 6.16], [0.45, 7.37, 9.12], [3.16, 6.98, 8.94], [10.53, 10.21, 7.76], [9.15, 7.35, 8.03]], "Te": [[1.99, 1.31, 0.87]]}}, "density": {"method": "The volume that VASP's r²SCAN+rVV10 gave after the learned potential's quench.", "known_error": "It was 4% from the measured density (root mean square) in 45 oxide glasses and dense films.", "g_per_cm3": 8.45}, "thermal_conductivity": {"method": "Calculated by the harmonic theory of Allen and Feldman, in r²SCAN+rVV10 without spin, by our plane-wave PAW DFT code. That relaxed the cell's atoms again at its volume, to 0.003 eV/Å, and found its force constants by perturbation theory, at 500 eV and Γ. They were interpolated to 4×4×4 wavevectors, with the long-ranged forces of the Born charges. A mode's diffusivity sums its couplings to the others by the heat flux, and we gave that sum's delta function a Gaussian's standard deviation of 1.1 meV, which is four spacings of the lower half of the modes. The modes have Bose–Einstein statistics, and the structure is frozen at every temperature. Anharmonicity, the long free paths of sound waves, any electrons' heat and a film's interfaces are left out.", "known_error": "It usually reads low, and it failed its check on films. For about 55 bulk oxide glasses at room temperature, it gave a median 0.8 of the measured value, and 0.65 to 1.1 for eight in ten. About a quarter of those were measured as diffusivities, which we multiplied by our own heat capacities. For 19 oxide and nitride films the median was 0.8 too, but that range was 0.5 to 1.6, and it predicted the changes between one laboratory's films no better than assuming none. In–Zn and In–Ga–Zn oxides read 0.45 to 0.75, and no oxide of Hf or Zr could be checked. Other temperatures are nearly unchecked, and the cold values can be much lower still, as Si₃N₄'s was at 100 K.", "at_300_k_w_per_m_k": 0.747, "along_x_y_and_z_at_300_k_w_per_m_k": [0.78, 0.7, 0.76], "by_temperature_w_per_m_k": {"100 K": 0.375, "150 K": 0.511, "200 K": 0.615, "250 K": 0.692, "300 K": 0.747, "400 K": 0.816, "500 K": 0.855, "600 K": 0.878}}, "dielectric_response": {"method": "Perturbation theory in r²SCAN+rVV10 by our DFT code, on a shifted 2×2×2 mesh, with the ions' part from the harmonic modes at Γ. One soft mode can dominate that part in a cell.", "known_error": "These weren't themselves checked against measurements. In 356 oxide cells both constants were a median 2% above those of a method in VASP, whose static constant erred by about 25% against measured oxides. That one was 1.6 to 1.8 times too high for five of nine films with much La or Zr, and only 0.4 to 0.6 of the four highest measured constants, those of Nb₂O₅, SrTa₂O₆, LaLuO₃ and a bismuth borate.", "electronic_dielectric_constant": 4.09, "static_dielectric_constant": 17.5, "mean_born_charges_e": {"Ge": 3.63, "Hf": 4.96, "O": -2.43, "Te": 4.38}}, "run_times": ["r²SCAN+rVV10 relaxation, perturbation theory with a field and Allen–Feldman sums in our DFT code (99 atoms): 823 s on 16 vCPUs (AMD EPYC)."]}